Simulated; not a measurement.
{"material": "amorphous Ge₃₄Te₅₃Se₁₃", "nominal_atomic_percent": {"Ge": 34.0, "Se": 13.0, "Te": 53.0}, "how_its_cells_were_made": "A learned potential (a NEP) cooled 6 melts of about 100 atoms (starting temperature 1200 K) at 0.7 K/ps, under 0.3 GPa, and another, PET-MAD, annealed them. VASP, in r²SCAN+rVV10 without spin, then relaxed each glass's atoms and volume at 0 K. The melts were cooled under a load, which was chosen to bring six trial glasses near their measured densities. So fast a quench leaves more disorder than a real glass has, and the composition may really crystallise or unmix.", "cell": "Number 5 of 6. One cell's values scatter about the glass's.", "atoms_in_the_cell": {"Ge": 34, "Se": 13, "Te": 53}, "structure": {"method": "A learned potential's quench, last relaxed in r²SCAN+rVV10 by our DFT code.", "cubic_cell_side_angstrom": 14.834, "positions_angstrom": {"Ge": [[9.93, 5.87, 3.72], [2.28, 3.55, 4.43], [8.71, 12.78, 2.22], [2.88, 4.39, 7.69], [3.44, 1.15, 0.44], [12.19, 1.29, 12.82], [2.71, 9.38, 1.76], [6.66, 3.27, 8.08], [14.59, 11.21, 8.58], [11.04, 6.92, 0.14], [2.76, 9.29, 13.03], [12.29, 4.81, 1.08], [4.95, 2.9, 1.37], [4.15, 12.82, 12.89], [13.15, 6.85, 9.95], [3.67, 1.52, 4.13], [9.38, 9.39, 12.71], [4.29, 12.48, 5.77], [4.53, 10.28, 4.53], [9.39, 5.77, 7.37], [0.9, 13.74, 11.43], [8.61, 0.9, 10.37], [11.13, 2.17, 6.09], [1.03, 5.69, 13.08], [9.92, 12.93, 13.48], [10.6, 0.4, 8.98], [12.66, 8.23, 6.85], [7.91, 5.04, 0.51], [6.59, 7.97, 9.77], [4.09, 5.27, 10.87], [11.79, 14.58, 1.57], [6.67, 13.19, 8.24], [8.03, 11.25, 5.15], [0.95, 9.94, 5.48]], "Se": [[4.69, 11.9, 8.09], [9.84, 11.67, 11.45], [1.33, 9.58, 7.79], [6.09, 6.32, 11.57], [12.53, 1.68, 0.44], [3.23, 4.76, 13.07], [6.93, 14.02, 10.48], [12.86, 14.42, 3.67], [4.19, 11.16, 2.29], [13.77, 6.26, 7.63], [9.44, 0.17, 1.81], [5.89, 1.76, 3.26], [7.9, 3.15, 10.23]], "Te": [[0.57, 8.11, 12.25], [6.86, 6.74, 2.19], [2.68, 8.25, 4.27], [0.86, 3.1, 6.62], [2.26, 6.37, 9.35], [8.0, 11.64, 14.8], [12.01, 4.12, 12.59], [0.16, 9.49, 1.04], [0.97, 3.36, 2.05], [12.65, 5.49, 3.78], [0.33, 13.56, 7.45], [0.08, 14.54, 13.78], [11.9, 2.69, 8.57], [6.76, 8.98, 5.02], [3.93, 0.75, 6.67], [6.51, 3.2, 14.18], [9.32, 8.24, 10.06], [9.64, 8.09, 2.06], [12.03, 13.46, 10.4], [8.72, 11.68, 7.68], [4.21, 5.0, 5.45], [2.15, 11.59, 14.12], [10.28, 11.5, 3.87], [1.66, 1.96, 13.49], [5.89, 11.09, 11.93], [13.34, 9.65, 4.72], [3.34, 14.17, 10.82], [14.8, 11.32, 11.18], [14.38, 4.43, 11.15], [12.12, 12.37, 0.23], [4.21, 2.97, 9.51], [12.23, 10.03, 8.71], [1.67, 12.4, 5.04], [6.74, 0.53, 6.74], [12.81, 2.43, 4.06], [14.3, 0.36, 9.79], [0.38, 5.87, 0.82], [10.29, 14.52, 6.46], [4.02, 7.95, 14.79], [9.1, 6.14, 13.35], [6.8, 6.16, 7.72], [10.18, 7.88, 6.01], [8.98, 3.66, 5.8], [4.27, 5.26, 2.17], [11.9, 8.82, 13.38], [14.3, 11.86, 2.37], [10.5, 5.65, 9.84], [6.61, 13.0, 3.8], [5.41, 14.39, 14.52], [3.84, 9.75, 10.75], [9.73, 3.77, 1.83], [2.21, 0.04, 2.47], [9.34, 0.77, 12.93]]}}, "density": {"method": "The volume that VASP's r²SCAN+rVV10 gave after the learned potential's quench.", "known_error": "It was about 4% under the measured density in 32 chalcogenide glasses and films.", "g_per_cm3": 5.22}, "thermal_conductivity": {"method": "Calculated by the harmonic theory of Allen and Feldman, in r²SCAN+rVV10 without spin, by our plane-wave PAW DFT code. That relaxed the cell's atoms again at its volume, to 0.003 eV/Å, and found its force constants by perturbation theory, at 300 eV and Γ. They were interpolated to 4×4×4 wavevectors, with the long-ranged forces of the Born charges. A mode's diffusivity sums its couplings to the others by the heat flux, and we gave that sum's delta function a Gaussian's standard deviation of 0.31 meV, which is four spacings of the lower half of the modes. The modes have Bose–Einstein statistics, and the structure is frozen at every temperature. Anharmonicity, the long free paths of sound waves, any electrons' heat and a film's interfaces are left out.", "known_error": "It usually reads low, and it failed its check on changes. For about 35 chalcogenide glasses and films at room temperature, it gave a median of about 0.75 of the measured value, and 0.6 to 1.15 for eight in ten. Most bulk selenides read about 0.7, as did Ge₂Sb₂Te₅, the best-measured film, while one laboratory's films and two Te-rich glasses mostly read high. It followed the changes among bulk Ge–Ga–Se glasses, but among like tellurides it did worse than assuming none. Other temperatures are unchecked, and many such glasses soften or crystallise below 600 K.", "at_300_k_w_per_m_k": 0.143, "along_x_y_and_z_at_300_k_w_per_m_k": [0.132, 0.139, 0.158], "by_temperature_w_per_m_k": {"100 K": 0.134, "150 K": 0.139, "200 K": 0.142, "250 K": 0.143, "300 K": 0.143, "400 K": 0.144, "500 K": 0.144, "600 K": 0.144}}, "dielectric_response": {"method": "Perturbation theory in r²SCAN+rVV10 by our DFT code, on one shifted k-point, with the ions' part from the harmonic modes at Γ. One soft mode can dominate that part in a cell.", "known_error": "These weren't checked against measurements, and defect levels in a quenched cell's gap can inflate them. In 99 chalcogenide cells the electronic constant was a median 6% above that of a method in VASP, and the static one 9%. In this cell, the program warned that the k-points may be too few for this response.", "electronic_dielectric_constant": 15.8, "static_dielectric_constant": 30.4, "mean_born_charges_e": {"Ge": 2.12, "Se": -1.94, "Te": -0.88}}, "run_times": ["r²SCAN+rVV10 relaxation, perturbation theory with a field and Allen–Feldman sums in our DFT code (100 atoms): 2,742 s on 16 vCPUs (AMD EPYC)."]}